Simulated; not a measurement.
{"formula": "Y3AlN", "space_group": "Pm-3m", "property": "relaxed structure and formation energy", "method": {"name": "r²SCAN", "program": "dft", "known_error": "On compounds other than oxides and halides in our tests, it missed measured formation enthalpies by 0.06 eV per atom and volumes by 1.6% on average. Its competing phases and elements may have used one too. Put on one zero, their energies agreed within 0.13 meV per atom in nine of ten, but about one magnetic run in fifty ended in another state."}, "notes": ["A learned potential took the relaxation's first steps, and DFT finished it. No distortion of lower symmetry was looked for, except any that an order of spins or orbitals brings, so the crystal may be unstable against one.", "The hull is built from a list of measured and predicted phases of these elements, in the same method. Most of those were relaxed by a learned potential and then loosely by DFT, which in a few left the potential's cell as it was.", "In our tests the cohesive energies of 22 transition metals missed by 0.4 eV per atom on average, and a compound carries its elements' errors in proportion.", "The states at the Fermi level are averaged over about 0.1 eV.", "The formation energy is relative to hcp Y (ferromagnetic in r²SCAN, unlike the real metal; the moments lower it by about 40 meV per atom), fcc Al and N₂ molecules.", "Our list of phases has no other structure of this formula, so none was compared."], "values": {"formation_energy_eV_per_atom": -1.059, "energy_above_hull_meV_per_atom": 0, "cohesive_energy_eV_per_atom": 5.21, "band_gap_eV": 0.0, "states_at_fermi_level_per_eV_per_atom": 0.4, "unenhanced_sommerfeld_coefficient_mJ_per_K2_per_mol_of_atoms": 0.94, "density_g_per_cm3": 4.71, "volume_Å3_per_atom": 21.69, "magnetic_order": "none", "dimensions_of_bonding": 3, "is_polar": false, "nearest_neighbours_Å": {"Y–N": 2.38, "Y–Al": 3.37}, "neighbours": {"Y": "2 N at 2.38 Å (180° apart), 8 Y at 3.37 Å and 4 Al at 3.37 Å", "Al": "12 Y at 3.37 Å [cuboctahedron]", "N": "6 Y at 2.38 Å [NY₆ octahedron]"}, "lowest_mixture_of_other_formulas": [{"formula": "Y2Al", "space_group": "Pnma", "share_of_atoms": 0.6, "formation_energy_eV_per_atom": -0.336, "structure_is_from": "the Materials Project"}, {"formula": "YN", "space_group": "Fm-3m", "share_of_atoms": 0.4, "formation_energy_eV_per_atom": -1.959, "structure_is_from": "the Materials Project"}], "energy_above_that_mixture_meV_per_atom": -74}, "structure": {"cell": {"a": 4.769}, "sites": [["Y", "3c", 0, 0.5, 0.5], ["Al", "1a", 0, 0, 0], ["N", "1b", 0.5, 0.5, 0.5]], "relaxed_in": "r²SCAN", "before_relaxation": {"source": "a calculated one, made by putting other elements into a structure from the Materials Project or the Crystallography Open Database and relaxing it with the learned potential PET-OMat", "space_group": "Pm-3m", "cell": {"a": 4.773}, "sites": [["Y", "3c", 0, 0.5, 0.5], ["Al", "1a", 0, 0, 0], ["N", "1b", 0.5, 0.5, 0.5]]}}, "notes_on_the_results": {"notes": ["The relaxed crystal is itself among the listed phases, one built by analogy with a form of Dy₃AlN.", "No lower state came from starting with parallel spins."]}, "run_times": {"relaxation_and_ground_state": ["r²SCAN single point, 5 runs (5 atoms): from 5 s (500 k-points, light settings) to 6 s (864 k-points) on 4 vCPUs (AMD EPYC), summing to 28 s.", "r²SCAN relaxation (5 atoms, 500 k-points, 4 steps): 8 s on 4 vCPUs (AMD EPYC).", "r²SCAN single point with band energies (5 atoms, 500 k-points, bands at 85 k-points): 7 s on 4 vCPUs (AMD EPYC).", "Together these used 2.9 vCPU-minutes."]}}